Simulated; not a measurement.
{"formula": "Na2TiSb2S6", "space_group": "C2/m", "property": "effective masses", "method": {"name": "r²SCAN without spin–orbit coupling or phonons, as the bare bands' conductivity masses, averaged over each edge's carriers at 300 K", "program": "The DFT code and BoltzTraP2 26.3.1"}, "notes": ["A carrier's mass is the harmonic mean over directions.", "The distance to the next band is the least at one k-point, among the states within 0.1 eV of the edge.", "Spin–orbit coupling on its heavy atoms can change the masses markedly.", "Coordinates of k are in the reciprocal axes of the conventional cell."], "caution": "Some of these results are doubtful; see the notes after them.", "values": {"electron_mass_mₑ": 3.6, "electron_masses_by_direction_mₑ": {"along a": 2.2, "along b": 3.1, "normal to the ab plane": 20}, "electron_density_of_states_mass_mₑ": 6.8, "effective_density_of_conduction_states_at_300_K_per_cm3": 4.4e+20, "conduction_bottom_at": "zone-boundary point k = (0, 1, 0.5)", "distance_to_the_next_conduction_band_eV": 0.0, "hole_mass_mₑ": 0.25, "hole_masses_by_direction_mₑ": {"along b": 0.13, "at 2° from a": 0.25, "at 2° from the normal to the ab plane": 3.6}, "hole_density_of_states_mass_mₑ": 0.84, "effective_density_of_valence_states_at_300_K_per_cm3": 1.9e+19, "valence_top_at": "zone-boundary point k = (0.5, 0.5, 0)", "distance_to_the_next_valence_band_eV": 1.56}, "structure": {"cell": {"a": 6.706, "b": 11.357, "c": 7.027, "beta": 109.21}, "sites": [["Na", "4g", 0, 0.1722, 0], ["Ti", "2c", 0, 0, 0.5], ["Sb", "4h", 0, 0.3313, 0.5], ["S", "4i", 0.2231, 0, 0.2872], ["S", "8j", 0.2276, 0.1554, 0.7151]], "relaxed_in": "r²SCAN", "starting_structure": "a calculated one from the Alexandria database"}, "ground_state": {"method": "r²SCAN", "program": "dft", "energy_above_hull_meV_per_atom": 35, "magnetic_order": "none"}, "notes_on_the_results": {"notes": ["The gap of these bands, 0.60 eV, is well under HSE06's with spin–orbit coupling, 1.01, so a light band's mass is probably too light.", "The remaining notes are on the crystal's structure and ground state.", "Without spin–orbit coupling, a narrow gap in r²SCAN of a compound of Sb, Te, Hg or Tl can be too wide as well as too narrow."], "on_the_method": {"known_error": "We have no test on bands as narrow as its electrons', whose masses depend strongly on the functional, and whose real carriers often hop as small polarons."}}, "run_times": {"this_property": ["r²SCAN single point with band energies, 6 runs (11 atoms, 100 k-points): from 9 s to 24 s (both of those: bands at 320 k-points) on 16 vCPUs, summing to 98 s.", "BoltzTraP2, band interpolation and Boltzmann transport (11 atoms, 4 bands, 714 irreducible k-points): 25 s on 4 vCPUs (Intel Xeon).", "Together these used 28 vCPU-minutes."]}}